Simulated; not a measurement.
{"formula": "SiS2", "space_group": "P2_1/c", "property": "point defect", "of": {"defect": "Mn on Si's site", "site": ["Si", "4e", 0.1966, 0.1294, 0.6645]}, "method": {"name": "r²SCAN supercell at one k-point, searched from several starting structures in PBEsol, corrected for its size, and set against HSE06's band edges", "program": "VASP 6.6.1, with our DFT code for the band edges and the permittivity, and pydefect 0.10.1 for the correction", "known_error": "Twenty-nine levels of Ti to Cu, nearly all in tetrahedral semiconductors, were 0.2 eV from measured ones on average, but both in gaps of over 3.5 eV were 0.8 too high; formation energies were 0.5 eV off for Schottky and Frenkel pairs, nearly all in halides, and a like calculation of neutral oxygen vacancies was 0.8 eV off."}, "notes": ["The remaining notes are on the crystal's structure and ground state.", "The gap in r²SCAN is typically 20 to 30% too narrow, by our tests."], "caution": "Some of these results are doubtful; see the notes after them.", "structure": {"cell": {"a": 7.39, "b": 7.52, "c": 15.081, "beta": 101.89}, "sites": [["Si", "4e", 0.0591, 0.1406, 0.3365], ["Si", "4e", 0.1966, 0.1294, 0.6645], ["Si", "4e", 0.3653, 0.1295, 0.0009], ["S", "4e", 0.0863, 0.611, 0.9036], ["S", "4e", 0.0894, 0.1276, 0.921], ["S", "4e", 0.2242, 0.6228, 0.2308], ["S", "4e", 0.2554, 0.1409, 0.2495], ["S", "4e", 0.4054, 0.1372, 0.5843], ["S", "4e", 0.4143, 0.6184, 0.5713]], "relaxed_in": "r²SCAN", "starting_structure": "a calculated one from the Materials Project"}, "values": {"host_band_gap_eV": 3.86, "stable_charges": [1, 0, -1, -2], "further_charges_may_be_stable": true, "transition_levels": [{"charges": "+1/0", "above_valence_band_eV": 0.62, "below_conduction_band_eV": 3.24}, {"charges": "0/-1", "above_valence_band_eV": 1.75, "below_conduction_band_eV": 2.12}, {"charges": "-1/-2", "above_valence_band_eV": 2.87, "below_conduction_band_eV": 0.99}], "formation_energy_with_fermi_level_at_valence_band_top_eV": {"+1": 0.75, "0": 1.37, "-1": 3.12, "-2": 5.99}, "formation_energy_with_fermi_level_in_mid_gap_eV": 1.19, "growth_for_these_energies": {"favours_the_defect": "most", "chemical_potentials_from_elements_at_0_K_eV": {"Mn": -2.14, "Si": -2.02}, "in_equilibrium_with": ["solid MnS₂ (structure by analogy)"]}, "unpaired_electrons": {"+1": 2, "0": 3, "-1": 4, "-2": 5}, "capture_of_a_carrier": {"charge_before": 0, "captures": "electron", "zero_phonon_line_eV": 2.12, "relaxation_energy_eV": 0.53, "mean_phonon_energy_meV": 42, "huang_rhys_factor": null, "classical_barrier_to_nonradiative_capture_eV": null, "emission_peak_if_radiative_eV": 1.58, "emission_width_at_300_K_eV": 0.43}}, "ground_state": {"method": "r²SCAN", "program": "our DFT code", "energy_above_hull_meV_per_atom": 18, "magnetic_order": "none"}, "notes_on_the_results": {"notes": ["Charges from +3 to −3 were calculated, in a supercell of 72 atoms whose images lie 10.5 Å apart. There, at one mean-value k-point, away from Γ, VASP relaxed 42 defect structures with PBEsol, and then, with r²SCAN, the best at each charge that the defect held. A relaxation stops, often at its first step in the second functional, once it is predicted to gain under 4 meV more in the first or 8 meV in the second, and that gain is counted. One that runs out of steps may have up to 50 meV left. The size correction (after Kumagai and Oba) uses a static permittivity of 5.5 to 6.4 by axis. Of three sites it is on the one that is lowest at a charge of +3, by 0.05 and 0.10 eV in PBEsol. Its other charges were started only there, and on another site its levels may differ.", "Aligned by the mean electrostatic potential, HSE06's valence-band top lies 0.46 eV below r²SCAN's, and its conduction-band bottom 0.20 eV above r²SCAN's, whose gap is 3.20 eV with the supercell's settings. Unless it is said below, a deep level stays put while those edges move, so its depth changes by that edge's shift.", "At a charge of +1, with two unpaired electrons and 85% of the atoms' spin on one Mn, it has 4 S at 2.13 Å, where Si had 4 S at 2.14 Å. At a charge of 0, with three unpaired electrons and 90% of the atoms' spin on one Mn, it has 4 S at 2.20 to 2.23 Å, where Si had 4 S at 2.14 Å. At a charge of −1, with four unpaired electrons and 97% of the atoms' spin on one Mn, it has 4 S at 2.27 to 2.31 Å, where Si had 4 S at 2.14 Å. At a charge of −2, with five unpaired electrons and 96% of the atoms' spin on one Mn, it has 4 S at 2.40 Å and 1 Si at 2.81 Å, where Si had 4 S at 2.14 Å and 1 Si at 2.77 Å.", "At a charge of 0 the defect can capture an electron from the conduction-band bottom, which frees 2.12 eV. The atoms then move, by 3.2 amu^½ Å in mass-weighted distance, and give 0.53 eV to phonons, so the emission peaks at 1.58 eV. Of that relaxation, 0.09 eV is the correction for the cell's size, mostly for the ions' polarisation beyond it. The motion and its forces are only those within the cell. By the forces that set off that motion, the phonons' mean energy is 42 meV. That makes the band 0.35 eV wide at half its height in the cold, and 0.43 eV at 300 K. The classical barrier to capture and the Huang–Rhys factor are too sensitive to the small forces that were left on the initial structure to be given. Any error in HSE06's gap passes into these energies. Stiff modes rule the phonons' mean energy, so a Huang–Rhys factor made from it would be a lower bound. This isn't the light of a transition within Mn's own d or f shells, which wasn't calculated. In our tests in GaN, this method's emission peaks were 0.15 to 0.9 eV too low.", "Where Mn has a partly filled d or f shell, its levels are less sure, since r²SCAN misplaces such a shell. At a charge of +3 a state with four unpaired electrons lay lowest in PBEsol, but had some of its charge in a band. So the one that was kept, with no unpaired electrons, may be an excited state, and that charge more stable than it seems.", "These numbers aren't settled, and are only for information. With the Fermi level at the valence-band top, the formation energy came out at 2.00 eV at a charge of +3 and 13.67 eV at −3.", "Elemental Mn is taken as antiferromagnetic, body-centred cubic δ-Mn. That came out below α-Mn, the real form at room temperature, in the collinear magnetic orders that we calculated. With the Fermi level less than 0.87 eV below the conduction-band bottom its energy is below zero, so it would form until it had pushed the Fermi level back.", "Only the nearest neighbours are listed, so longer bonds may be left out. HSE06 often makes so wide a gap too narrow, by a few tenths of an eV or, in the widest, by over 2 eV, so levels may lie further from one edge or both than is given, and one just inside the true gap may be missed. The edges' error also passes into the formation energies of charged states, and of those with a shallow or localised carrier.", "The remaining notes are on the crystal's structure and ground state.", "The crystal lies 18 meV per atom above another structure of this formula, one built by analogy with a form of GeS₂, in space group P2_1/c too, whose strongest bonds, judged by their lengths, form layers.", "Another structure of this formula, a measured one (COD 1010272) in space group Ibam, whose strongest bonds, judged by their lengths, form chains, lies 16 meV per atom below the crystal."]}, "run_times": {"this_property": ["Our DFT code, r²SCAN single point (36 atoms, 12 k-points): 10 s on 4 vCPUs (AMD EPYC).", "Our DFT code, HSE06 single point with band energies (36 atoms, 9 k-points, bands at 1 k-point): 1.7 min on 32 vCPUs (AMD EPYC).", "Our DFT code, r²SCAN single point with band energies (36 atoms, 24 k-points, bands at 4 k-points): 14 s on 16 vCPUs (AMD EPYC).", "Our DFT code, r²SCAN DFPT Γ-point phonons, permittivity and Born charges with their ground state (36 atoms, 12 k-points, further k-points of its own for the field's response): 2.0 min on 16 vCPUs (AMD EPYC).", "pydefect, finite-size charge corrections, 47 runs: 2 to 4 s each on 4 vCPUs (AMD EPYC), summing to 1.9 min.", "Its runs, timed or not, include those on the perfect crystal, and any on an element, but not those behind its hull of competing phases."]}}